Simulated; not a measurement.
{"title": "Infrared bands before and after a step. Cl* + H* → HCl(g), at neighbouring atoms of two dimers in one row (Si–Cl and Sn–H) on Si(001)-2×1", "sort": "recombinative desorption", "process": "epitaxy on Si from the vapour, or its doping, pretreatment or contamination", "equation": "Cl* + H* → HCl(g)", "surface": "Si(001)-2×1: rows of dimers, eight to a cell. It is clean but for the reacting site. The site is neighbouring atoms of two dimers in one row (Si and Sn), of which the first bears Cl and the second H. In the equation, * marks a group on the surface.", "series": [{"series": "recombinative desorption, as the site's atoms change (reaction: Cl* + H* → HCl(g); crystal: Si; face: (001)-2×1; cover of the other sites: none; site: neighbouring atoms of two dimers in one row)", "what_changes": "the site's atoms", "here": "at neighbouring atoms of two dimers in one row (Si–Cl and Sn–H)"}, {"series": "recombinative desorption, as the reaction changes (crystal: Si; face: (001)-2×1; cover of the other sites: none; site: neighbouring atoms of two dimers in one row; site's atoms: Si and Sn)", "what_changes": "the reaction", "here": "Cl* + H* → HCl(g), at neighbouring atoms of two dimers in one row (Si–Cl and Sn–H)"}, {"series": "recombinative desorption, as the site changes (reaction: Cl* + H* → HCl(g); crystal: Si; face: (001)-2×1; cover of the other sites: none; site's atoms: Si and Sn)", "what_changes": "the site", "here": "at neighbouring atoms of two dimers in one row (Si–Cl and Sn–H)"}, {"series": "recombinative desorption, as the cover of the other sites changes (reaction: Cl* + H* → HCl(g); crystal: Si; face: (001)-2×1; at neighbouring atoms of two dimers in one row (Si–Cl and Sn–H))", "what_changes": "the cover of the other sites", "here": "none"}], "method": {"structures": "The slab has 7 atomic layers, and was built at the bulk's r²SCAN+rVV10 lattice constants. Its lowest two layers are held, as is the underside's ending of H. The top's reconstruction and cover were chosen, and weren't tested against others. A learned potential (or in a few steps a rule) proposed the step's product, and r²SCAN+rVV10 in our DFT code relaxed it and the surface before the step. Lower forms may exist. The periodic cell is 15.37 by 15.37 Å at 90°, with about 10 Å of vacuum along z. For this record each method relaxed all but the 64 held atoms again, in that same cell, by our quasi-Newton optimiser on VASP's forces, to 0.015 eV/Å unless a doubt says otherwise.", "dft": "Plane-wave PAW DFT in VASP 6.6.1, with a cutoff of 520 eV, the single k-point (0.25, 0.25), Gaussian smearing of 0.02 eV, a dipole correction, and no spin unless a note says so. A value is r²SCAN+rVV10's unless it names another method.", "vibrations": "Each method's force constants are from central differences of its forces, at ±0.03 Å, or ±0.015 Å for an H on C, N, O, F or another H. Only the atoms whose positions are listed move: the added and the reacting groups, some other groups whose bond to H the step stretches, shortens or turns, and some of the atoms that hold them. The others are held in place, and atoms that a translation of the slab relates share their constants.", "bands": "A band gathers nearby modes with one assignment, and gives their summed intensity and their mean wavenumber, weighted by the intensities of r²SCAN+rVV10's modes. Another method's modes, and those with every moving H replaced by D, are matched by overlap, and left out where that is poor. Modes under 300 cm⁻¹ aren't given, nor the slab's own, nor most that are dark because like groups move out of phase. A band's coupling is the kinetic energy that the held neighbours would have as free masses, as a share of its own. It's stated from 4%, where the band is less sure, and the band is left out from 8%, or from 30% for a ligand's own motion. Some that are given still lie among the slab's own phonons, and would mix with them.", "assignments": "Our code makes the assignments, by each bond's share of the potential energy and the bends' kinetic energies. Shares are rough for bends, and for bonds in a ring or a bridge, so a name with a share under half is unsure too. “On” lists a group's bonded neighbours, and a dash says nothing of a bond's order. A force constant is the Cartesian one between the bond's two atoms, along the bond, and not a valence one.", "intensities": "An intensity is the usual double-harmonic one, per mole of cells, for only the named directions of the field. The normal one is from the slope of the whole cell's dipole, so it includes the slab's screening, and is that for a field in the vacuum. That slope is found from the forces in fields of ±0.1 V/Å. The in-plane one sums both directions, from PBEsol's Born charges by perturbation theory, with no dipole correction. These are rough on so few k-points, and what their sum misses zero by is taken off the slab's own heavy atoms. ", "anharmonicity": "“With anharmonicity” is an estimate for stretches of H, which takes each bond as a Morse oscillator whose exponent is from DFT's forces at ±0.06 Å, with one exponent for all of a carbon's H. It's rough for hydrogen-bonded groups."}, "known_errors": ["Against 31 measured bands of groups on semiconductors, r²SCAN+rVV10's wavenumbers (with anharmonicity for stretches of H, and otherwise harmonic) are a median 0.6% off, or 12 cm⁻¹, with 12 too high. 30 are within 6%, and the worst is 7% off. Of 23 differences of 20 cm⁻¹ or more between like bands, 23 have the right sign, and their median error is 30%. That passed our marks, which were a median of 2.5%, nine in ten within 6%, four signs in five, and differences to 50%.", "Intensities weren't checked on surfaces. In 21 measured bands of 8 small gases, r²SCAN+rVV10's are a median 18% off, and lie between 0.7 and 1.6 times the measured ones, which are themselves unsure by 10 to 20%.", "On 10 structures, letting one more shell of atoms move moved the bands above 1200 cm⁻¹ by a median of under 0.1% (at most 0.9%), and moved or split the lower ones by a median 0.7% (at most 7.4%). The former's intensities of over 10 km/mol changed by a median of under 1% (at most 87%).", "On 10 structures, a cutoff of 800 eV with finer grids (or on a metal a finer k-mesh and semicore shells) moved the bands above 1200 cm⁻¹ by a median 0.4% (at most 0.9%), and moved or split the lower ones by a median 0.2% (at most 2.1%). The former's intensities of over 10 km/mol changed by a median 3% (at most 25%).", "Wavenumbers are unscaled, and are for this one structure at rest, with its periodic images moving in phase. Overtones, Fermi resonances, line widths, temperature, other conformers and sites, and coupling to groups that are held are all left out."], "before_the_step": {"moving_atoms": "SnSiHCl", "modes_given": "4 of 12", "bands": [{"assignment": "Sn–H stretch of SnH on three Si", "at": "Sn15", "modes": 1, "harmonic_per_cm": {"r²SCAN+rVV10": 1865, "rev-vdW-DF2": 1776, "PBEsol": 1812}, "with_anharmonicity_per_cm": 1798, "harmonic_with_D_per_cm": 1324, "normal_intensity_km_per_mol": {"r²SCAN+rVV10": 33, "rev-vdW-DF2": 32, "PBEsol": 28}, "in_plane_intensity_km_per_mol": {"PBEsol": 84}, "bond_Å": {"r²SCAN+rVV10": 1.718, "rev-vdW-DF2": 1.735, "PBEsol": 1.724}, "force_constant_eV_per_Å2": 12.3}, {"assignment": "Si–Cl stretch of Cl on Si", "at": "Cl146", "modes": 1, "harmonic_per_cm": {"r²SCAN+rVV10": 533, "rev-vdW-DF2": 508, "PBEsol": 524}, "harmonic_with_D_per_cm": 533, "normal_intensity_km_per_mol": {"r²SCAN+rVV10": 29, "rev-vdW-DF2": 27, "PBEsol": 28}, "in_plane_intensity_km_per_mol": {"PBEsol": 19}, "bond_Å": {"r²SCAN+rVV10": 2.072, "rev-vdW-DF2": 2.093, "PBEsol": 2.078}, "force_constant_eV_per_Å2": 13.8}, {"assignment": "bend of SnH on three Si", "at": "Sn15", "modes": 2, "harmonic_per_cm": {"r²SCAN+rVV10": 461, "rev-vdW-DF2": 433, "PBEsol": 438}, "range_per_cm": [453, 470], "harmonic_with_D_per_cm": 326, "normal_intensity_km_per_mol": {"r²SCAN+rVV10": 0.2, "rev-vdW-DF2": 0.2, "PBEsol": 0.1}, "in_plane_intensity_km_per_mol": {"PBEsol": 480}}], "agreement": "rev-vdW-DF2's wavenumbers lie a mean 5.2% below r²SCAN+rVV10's, and it agrees on the order of 1 of 1 pair of bands 20 to 200 cm⁻¹ apart. PBEsol's wavenumbers lie a mean 3.2% below r²SCAN+rVV10's, and it agrees on the order of 1 of 1 pair of bands 20 to 200 cm⁻¹ apart.", "positions_Å": "Si11 8.39 7.65 13.65; Sn15 8.47 11.55 14.02; H145 7.72 11.51 15.56; Cl146 7.89 7.59 15.66"}, "difference_spectrum": {"about": "r²SCAN+rVV10's harmonic spectrum of the moving groups alone, after the step less before, for a field along the normal, with Gaussian lines 20 cm⁻¹ wide at half height. These are its largest peaks above 950 cm⁻¹ that come from the bands given, each as the km/mol of one line of the same height. A band that only shifts makes a loss beside a gain, though one of the two can be too low or too weak to be listed. Gases aren't included. Nor are any groups that were held, whose intensities can change by as much or more, as an adsorbate screens or turns them.", "peaks": [{"per_cm": 1865, "loss": 33, "mostly": "Sn–H stretch of SnH on three Si"}]}, "notes": ["No bands were calculated after the step, where the reacting site has only bare atoms."], "run_times": ["r²SCAN+rVV10 relaxation in VASP, after a rough warm-up in PBEsol (146 atoms): 494 s on 32 vCPUs (AMD EPYC).", "r²SCAN+rVV10 force constants and dipole derivatives by finite differences in VASP, after a rough warm-up in PBEsol (146 atoms): 8,267 s on 32 vCPUs (Intel Xeon).", "r²SCAN+rVV10 forces in two fields along the normal in VASP, after a rough warm-up in PBEsol (146 atoms): 1,085 s on 32 vCPUs (AMD EPYC).", "rev-vdW-DF2 relaxation in VASP, after a rough warm-up in PBEsol (146 atoms): 980 s on 16 vCPUs (AMD EPYC).", "rev-vdW-DF2 force constants and dipole derivatives by finite differences in VASP, after a rough warm-up in PBEsol (146 atoms): 10,516 s on 16 vCPUs (Intel Xeon).", "rev-vdW-DF2 forces in two fields along the normal in VASP, after a rough warm-up in PBEsol (146 atoms): 1,106 s on 16 vCPUs (AMD EPYC).", "PBEsol relaxation in VASP, after a rough warm-up in PBEsol (146 atoms): 619 s on 16 vCPUs (Intel Xeon).", "PBEsol force constants and dipole derivatives by finite differences in VASP, after a rough warm-up in PBEsol (146 atoms): 3,663 s on 16 vCPUs (Intel Xeon).", "PBEsol Born charges by perturbation theory in VASP, after a rough warm-up in PBEsol (146 atoms): 3,063 s on 16 vCPUs (AMD EPYC).", "PBEsol forces in two fields along the normal in VASP, after a rough warm-up in PBEsol (146 atoms): 569 s on 16 vCPUs (AMD EPYC)."]}